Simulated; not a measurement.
{"step": "Ti(CH3CH(CH3)O)3* → Ti(CH3CH(CH3)O)2* + CH3CH(CH3)O*", "face": "C49-TiSi₂(021)", "about": "Part of a network of reactions for the thermal atomic layer deposition of TiSi2 on itself. The slab was cut from the crystal at rev-vdW-DF2's lattice (a = 3.537, b = 13.585, c = 3.572 Å), and is 8.6 Å thick, with its lowest 56% of atoms held and Si outermost. In rev-vdW-DF2 it had the lowest surface energy, by only 0.1%, of 34 endings of 9 low-index faces that aren't polar, each in its smallest cell, at chemical potentials midway between those of the film's equilibria with its two neighbouring solids. In rev-vdW-DF2's tests of this slab with Cl, CO and an adatom, a finer k-mesh than the energies' moved an energy of adsorption by up to 0.010 eV (0.7%), a wider cell (where the site was the same) by 0.01 eV (0.8%), and more held layers by 0.04 eV (3.3%), where the percentages are of those energies' mean size. By rev-vdW-DF2's static energies this ending would take up more Si even at the film's Si-poor limit, so a lone fragment here binds to a face that would probably be partly covered. The solid TiSi2 of a cycle's reactions is the usual form, against which this one's static energy is -0.015 eV an atom in rev-vdW-DF2. The film is taken to be this form of the crystal, though it may grow in another, or be amorphous.", "method": "Plane-wave PAW DFT in our DFT code. rev-vdW-DF2 made the structures and vibrations, from starts that learned potentials proposed, and r²SCAN+rVV10, optB88-vdW and RPBE are single points on those structures. optB88-vdW is close kin to rev-vdW-DF2, so their agreement shows little, and RPBE has no dispersion, so it binds large fragments too weakly. A star marks what is adsorbed. Each fragment is alone in its cell on a clean face, where a film that grows is crowded and rough. Energies are electronic, with no zero-point energy unless they say so. The slab is Ti42Si84, with its lowest 70 atoms held, in a cell of 1.90 nm² by 27.5 Å, with a dipole correction. Its k-mesh is 2×2 shifted for structures and 2×2 shifted for energies, which are extrapolated from a Gaussian smearing of 0.2 eV. Each energy had a search for lower electronic states. rev-vdW-DF2's also tested for a magnet, and the other methods have spin only where it found one. Wavenumbers are with the slab held still, so by the reduced mass the stretch of a bond to one of its atoms is too low, by up to about half where that atom is much the lighter. Reactants and products are each at their lowest found, and apart, from runs that aren't among those timed here. Atoms count as bonded within 1.22 times the sum of their covalent radii plus 0.1 Å, and hollows of different stacking aren't told apart.", "search": "The learned potential PET-MAD began 18 scans and 40 guesses with the bonds half made, and refined the lowest, which it also tried at 24 other places. Another learned potential climbed from 32 copies of the lowest tops. DFT tried 4 of the lowest paths, and a lower one may exist. Moves between sites and conformers are taken to be faster than the step. One calculator jumped between all these structures, which is the likely cause of any warning on its trajectory's energy.", "known_errors": ["Against 15 barriers of small molecules on Ru, Rh, Ir and NiAl, derived from measurements (three are those of functionals that match molecular beams, one of them RPBE), the mean absolute error was 0.41 eV (46% of the mean size) in rev-vdW-DF2, 0.50 (55%) in r²SCAN+rVV10, 0.35 (39%) in optB88-vdW and 0.16 (18%) in RPBE. On average rev-vdW-DF2 put the 7 from the gas 0.56 eV (77%) too low, the 5 splittings on the surface 0.29 eV (31%) too low and the 3 recombinations 0.28 eV (22%) too high. In rev-vdW-DF2, 29 differences between them of over 0.2 eV (0.87 on average) were 58% off, and 86% had the right sign. So rev-vdW-DF2 missed our pass mark (0.2 eV and 25%, with differences under 50% off and 85% right in sign). RPBE met it. Trends between faces are barely tested. No measured case had a halogen, a precursor or a large ligand, or was on Mo or a silicide.", "In all 26 whole reactions that were checked against tabulated enthalpies (of metal halides, carbonyls and RuO₄), all four methods put the way from the gaseous precursor to the film too far uphill, by a mean 1.6 to 1.9 eV a molecule (47% to 57% of the mean size). Their spread doesn't show this error, and how it's shared among the steps is unknown.", "A random 162 steps were searched again on PET-MAD alone, about three times as hard and from another seed. In rev-vdW-DF2 its top was over 0.1 eV lower (about 14% of a typical barrier) in 24, and that much higher in 11. Only 10 of the lower ones were converged saddles that lead to the products, and those were at most 0.5 eV lower.", "As a test of the program alone, VASP made r²SCAN+rVV10 single points on the same structures for 1099 steps of smaller fragments without spin. Its barriers differed from our DFT code's by a mean 0.004 eV (0.6% of their mean size), and by at most 0.03."], "outcome": "The top is a saddle that was converged on DFT's forces, with a negative curvature along its mode. DFT relaxations from its two sides gave the structures before and after it. Those could stop at 0.05 eV/Å, so either may be a shelf and no true minimum.", "top_above_the_reactants_eV": {"rev-vdW-DF2": 0.46, "r²SCAN+rVV10": 0.49, "optB88-vdW": 0.43, "RPBE": 0.29, "range": "0.20 eV, 48% of their mean size (0.06 eV without RPBE)"}, "reaction_energy_eV": {"rev-vdW-DF2": -0.58, "r²SCAN+rVV10": -0.56, "optB88-vdW": -0.6, "RPBE": -0.32, "range": "0.28 eV, 54% of their mean size (0.04 eV without RPBE)", "signs": "agree"}, "rates": {"about": "By transition-state theory, at kT/h over the highest in free energy of the top and the two sides, with no tunnelling, diffusion or count of equivalent paths. Where two fragments meet, a constant is per site, and is to be multiplied by both coverages. The adsorbate's atoms vibrate harmonically on a rigid slab, with imaginary modes and those under 50 cm⁻¹ raised to that, which understates the entropy of what is loosely bound.", "°C": [200, 300, 400], "forward": {"rev-vdW-DF2_zero_point_change_to_the_top_eV": 0.0, "rev-vdW-DF2_prefactor_over_the_top_at_300_°C_per_s": "3.4e+12", "log10_rate_constant_per_s": {"rev-vdW-DF2": [7.7, 8.5, 9.2], "r²SCAN+rVV10": [7.3, 8.2, 8.9], "optB88-vdW": [8.0, 8.8, 9.3], "RPBE": [9.5, 10.0, 10.4], "range": [2.2, 1.8, 1.5], "range_without_RPBE": [0.7, 0.6, 0.4]}}, "backward": {"rev-vdW-DF2_zero_point_change_to_the_top_eV": -0.03, "rev-vdW-DF2_prefactor_over_the_top_at_300_°C_per_s": "1.4e+13", "log10_rate_constant_per_s": {"rev-vdW-DF2": [2.3, 4.2, 5.6], "r²SCAN+rVV10": [2.1, 4.1, 5.5], "optB88-vdW": [2.4, 4.3, 5.6], "RPBE": [6.9, 8.0, 8.8], "range": [4.8, 3.9, 3.3], "range_without_RPBE": [0.3, 0.2, 0.1]}}}, "in_rev-vdW-DF2": {"apart": {"Ti(CH3CH(CH3)O)3*": "Ti to 4 Si and 1 Ti; O to 1 Si (×2)", "Ti(CH3CH(CH3)O)2*": "Ti to 3 Si and 3 Ti; O to 1 Ti", "CH3CH(CH3)O*": "O to 1 Si and 1 Ti"}, "along_the_path": {"before": {"eV_against_the_top_on_the_structures_mesh": -0.44, "parting_Ti1–O34_Å": 2.02, "bonded": "Ti to 4 Si and 1 Ti; O to 1 Si (×2)"}, "top": {"eV_against_the_top_on_the_structures_mesh": 0.0, "parting_Ti1–O34_Å": 2.94, "bonded": "Ti to 4 Si and 1 Ti; O to 1 Si (×2)"}, "after": {"eV_against_the_top_on_the_structures_mesh": -0.33, "parting_Ti1–O34_Å": 3.8, "bonded": "Ti to 3 Si and 1 Ti; O to 1 Si; O to 1 Si and 1 Ti"}}, "at_the_top": {"bonds_to_the_slab_Å": {"Ti1–Si(s)": [2.53, 2.65, 2.98, 3.13], "Ti1–Ti(s)": [2.83], "O23–Si(s)": [1.85], "O34–Si(s)": [1.71]}, "own_bonds_Å": {"C2–C6": 1.52, "C6–C8": 1.52, "Ti1–O12": 1.78, "C6–O12": 1.43, "C13–C17": 1.52, "C17–C19": 1.52, "Ti1–O23": 2.04, "C17–O23": 1.48, "C24–C28": 1.52, "C28–C30": 1.52, "C28–O34": 1.47}, "bader_charge_e": -0.55, "bader_charges_e": {"Ti1": 1.57, "C2": 0.03, "C6": 0.5, "C8": 0.03, "O12": -1.08, "C13": 0.02, "C17": 0.42, "C19": 0.01, "O23": -1.29, "C24": 0.02, "C28": 0.44, "C30": 0.03, "O34": -1.35}, "work_function_eV": {"clean": 4.95, "with_it": 4.01}, "d_band_centre_of_the_bonded_atoms_when_clean_eV": 1.01, "largest_move_of_a_slab_atom_Å": 0.34, "wavenumbers_cm-1": "113i 27 34 48 54 59 68 69 79 96 109 111 134 157 160 183 193 218 229 236 253 258 266 281 290 306 334 392 394 421 429 434 444 535 577 606 765 824 848 879 903 905 905 908 914 917 919 976 1076 1078 1092 1120 1122 1126 1149 1153 1156 1308 1312 1315 1316 1317 1322 1344 1347 1354 1360 1365 1369 1419 1422 1422 1427 1427 1432 1436 1438 1439 1445 1446 1455 2877 2898 2931 2933 2934 2937 2938 2942 2945 3003 3005 3007 3008 3009 3012 3013 3013 3014 3018 3021 3029", "structure_Å": "Ti1 0.00 0.00 1.35; C2 -2.75 -0.98 4.03; H3 -3.76 -0.90 4.46; H4 -2.05 -1.22 4.84; H5 -2.76 -1.80 3.31; C6 -2.36 0.32 3.36; H7 -3.06 0.53 2.52; C8 -2.32 1.52 4.30; H9 -2.01 2.42 3.76; H10 -1.62 1.34 5.12; H11 -3.32 1.69 4.72; O12 -1.06 0.16 2.77; C13 4.02 0.32 3.15; H14 4.24 -0.74 2.99; H15 4.58 0.91 2.40; H16 4.39 0.60 4.15; C17 2.53 0.61 3.07; H18 2.00 0.04 3.85; C19 2.21 2.09 3.21; H20 1.13 2.27 3.13; H21 2.55 2.45 4.19; H22 2.72 2.68 2.43; O23 1.98 0.08 1.80; C24 2.19 -2.97 2.90; H25 2.70 -3.66 3.60; H26 2.95 -2.52 2.24; H27 1.70 -2.18 3.49; C28 1.17 -3.75 2.09; H29 1.68 -4.56 1.54; C30 0.05 -4.32 2.94; H31 -0.49 -3.51 3.46; H32 0.47 -5.00 3.70; H33 -0.67 -4.88 2.33; O34 0.54 -2.88 1.09; Ti(s) 0.52 -0.05 -1.43; Si(s) 1.15 -2.33 -0.40; Si(s) -1.93 -0.76 -0.30; Si(s) 2.70 0.34 0.11; Si(s) -0.17 2.21 0.12"}}, "notes": ["Whatever has over nine atoms other than H is in a wider cell than the rest. Each energy is taken against its own cell's clean slab."], "doubts": ["Some of these results are doubtful; see the notes after them."], "notes_on_the_results": {"doubts": ["Ti(CH3CH(CH3)O)2* moves an atom of the slab by 1.24 Å, so it doesn't simply lie on the face as that was cut."]}, "run_times": ["a search for a fragment's poses with the learned potential PET-MAD (160 atoms): 1,618 s on 16 vCPUs (Intel Xeon).", "a search for a step's saddles with the learned potential PET-MAD (160 atoms): 2,454 s on 16 vCPUs (Intel Xeon).", "rev-vdW-DF2 search for a saddle and its ends in our DFT code, with the learned potential PET-MAD choosing the steps, 2 runs (160 atoms): 1,106 to 3,064 s each on 16 vCPUs (AMD EPYC, Intel Xeon).", "rev-vdW-DF2 relaxation of a slab in our DFT code (126 atoms): 64 s on 16 vCPUs (AMD EPYC).", "rev-vdW-DF2 single point on a slab in our DFT code, with a search for lower electronic states, 3 runs (126 to 160 atoms): 142 to 684 s each on 16 vCPUs (AMD EPYC, Intel Xeon).", "r²SCAN+rVV10 single point on a slab in our DFT code, with a search for lower electronic states, 2 runs (126 to 160 atoms): 219 to 318 s each on 16 vCPUs (AMD EPYC, Intel Xeon).", "optB88-vdW single point on a slab in our DFT code, with a search for lower electronic states, 2 runs (126 to 160 atoms): 130 to 140 s each on 16 vCPUs (Intel Xeon).", "RPBE single point on a slab in our DFT code, with a search for lower electronic states, 2 runs (126 to 160 atoms): 38 to 48 s each on 16 vCPUs (AMD EPYC).", "searches for saddles and their ends with a learned potential, and not DFT (160 atoms): 29 s on one shared H100.", "rev-vdW-DF2 force constants of an adsorbate by finite differences in our DFT code, 6 runs (160 atoms): 1,364 to 4,241 s each on 16 vCPUs (AMD EPYC, Intel Xeon)."]}